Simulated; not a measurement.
{"fragment": "Ir(CF3C(O)CC(CF3)O)", "formula": "IrC5O2F6", "face": "Ir(211)", "about": "Part of a network of reactions for the thermal atomic layer deposition of Ir on itself. The slab was cut from the crystal at rev-vdW-DF2's lattice (a = 3.859 Å), and is 8.5 Å thick, with its lowest 50% of atoms held. It has (111) terraces three atoms wide, between (100) steps. In rev-vdW-DF2's tests of this slab with Cl, CO and an adatom, a finer k-mesh than the energies' moved an energy of adsorption by up to 0.008 eV (0.4%), a wider cell (where the site was the same) by 0.009 eV (0.5%), and more held layers by 0.02 eV (1.2%), where the percentages are of those energies' mean size.", "method": "Plane-wave PAW DFT. rev-vdW-DF2 made the structures and vibrations, from starts that learned potentials proposed, and r²SCAN+rVV10, optB88-vdW and RPBE are single points on those structures. optB88-vdW is close kin to rev-vdW-DF2, so their agreement shows little, and RPBE has no dispersion, so it binds large fragments too weakly. A star marks what is adsorbed. Each fragment is alone in its cell on a clean face, where a film that grows is crowded and rough. Energies are electronic, with no zero-point energy unless they say so. The slab is Ir120, with its lowest 60 atoms held, in a cell of 1.82 nm² by 27.5 Å, with a dipole correction. Its k-mesh is 2×2 shifted for structures and 2×2 shifted for energies, which are extrapolated from a Gaussian smearing of 0.2 eV. Each energy had a search for lower electronic states. rev-vdW-DF2's also tested for a magnet, and the other methods have spin only where it found one. Free molecules and solids were relaxed in rev-vdW-DF2 too, in cells and meshes of their own, and each method has one cutoff for them and the slab. Atoms count as bonded within 1.22 times the sum of their covalent radii plus 0.1 Å, and hollows of different stacking aren't told apart. Wavenumbers are with the slab held still, so by the reduced mass the stretch of a bond to one of its atoms is too low, by up to about half where that atom is much the lighter.", "search": "The learned potential PET-MAD relaxed 112 starts, which were made by docking it at random sites. It then tried 96 changes to the lowest. Another learned potential relaxed 144 more starts. DFT relaxed 4 of the proposed structures.", "known_errors": ["Against 9 binding energies of H, O and small molecules on Ru, Rh and Ir, derived from measurements, the mean absolute error was 0.33 eV (29% of the mean size) in rev-vdW-DF2, 0.49 (43%) in r²SCAN+rVV10, 0.33 (29%) in optB88-vdW and 0.29 (25%) in RPBE. In rev-vdW-DF2, all of them were too strong. RPBE's error is mostly that of NH₃ and two alkanes, which it binds too weakly or not at all. In rev-vdW-DF2, 7 differences between them of over 0.2 eV (0.61 on average) were 25% off, and 100% had the right sign. So rev-vdW-DF2 missed our pass mark (0.2 eV and 25%, with differences under 50% off and 85% right in sign). Trends between faces are barely tested. No measured case had a halogen, a precursor or a large ligand, or was on Mo or a compound.", "In all 26 whole reactions that were checked against tabulated enthalpies (of metal halides, carbonyls and RuO₄), all four methods put the way from the gaseous precursor to the film too far uphill, by a mean 1.6 to 1.9 eV a molecule (47% to 57% of the mean size). Their spread doesn't show this error, and how it's shared among the steps is unknown.", "A random 75 early fragments were searched again, about three times as hard and from another seed. In rev-vdW-DF2 that found a state over 0.1 eV lower (3% of a mean formation energy) in 6 of them, by at most 0.8 eV. The larger ones among them had had about 50 to 65 starts on PET-MAD, where later ones have 112."], "first_starts_that_became_something_else_on_PET-MAD": {"Ir(CF2C(O)CC(CF3)O)* + F*": 5}, "formation_energy_eV": {"reaction": "Ir(solid) + 2 H2O(g) + 5 CH4(g) + 6 HF(g) → Ir(CF3C(O)CC(CF3)O)* + 15 H2(g)", "rev-vdW-DF2": 8.76, "r²SCAN+rVV10": 9.19, "optB88-vdW": 8.42, "RPBE": 11.6, "range": "3.18 eV, 34% of their mean size (0.77 eV without RPBE)", "signs": "agree"}, "in_rev-vdW-DF2": {"bonded": "Ir to 5 Ir; C to 2 Ir; O to 1 Ir", "bonds_to_the_slab_Å": {"Ir1–Ir(s)": [2.56, 2.59, 2.59, 2.66, 2.78], "C4–Ir(s)": [2.09, 2.18], "O6–Ir(s)": [2.13]}, "own_bonds_Å": {"Ir1–O2": 2.09, "O2–C3": 1.27, "C3–C4": 1.45, "C4–C5": 1.44, "C5–O6": 1.27, "C5–C7": 1.54, "C7–F8": 1.35, "C7–F9": 1.35, "C7–F10": 1.34, "C3–C11": 1.54, "C11–F12": 1.35, "C11–F13": 1.35, "C11–F14": 1.35}, "bader_charge_e": -0.56, "bader_charges_e": {"Ir1": 0.22, "O2": -1.03, "C3": 0.83, "C4": -0.25, "C5": 0.83, "O6": -1.02, "C7": 1.79, "F8": -0.61, "F9": -0.62, "F10": -0.61, "C11": 1.78, "F12": -0.63, "F13": -0.61, "F14": -0.62}, "work_function_eV": {"clean": 5.53, "with_it": 5.67}, "d_band_centre_of_the_bonded_atoms_when_clean_eV": -2.11, "largest_move_of_a_slab_atom_Å": 0.09, "wavenumbers_cm-1": "23 38 46 54 61 84 100 117 133 146 157 168 171 185 263 271 278 342 397 462 467 489 493 501 569 589 638 677 691 704 757 842 1047 1080 1097 1125 1133 1142 1234 1306 1396 1410", "poses_and_their_eV_above_it_on_the_structures_mesh": [["Ir to 5 Ir; C to 2 Ir; O to 1 Ir", 0.0], ["Ir to 5 Ir; C to 1 Ir (×2); O to 1 Ir", 0.18], ["Ir to 5 Ir; C to 1 Ir; O to 1 Ir", 0.18], ["Ir to 5 Ir; O to 1 Ir; C to 1 Ir (×2)", 0.31]], "structure_Å": "Ir1 0.00 0.00 0.79; O2 -0.37 1.47 2.23; C3 -1.41 2.19 2.39; C4 -2.65 2.00 1.66; C5 -3.97 1.76 2.19; O6 -5.01 1.62 1.48; C7 -4.24 1.55 3.69; F8 -4.87 2.63 4.20; F9 -3.09 1.37 4.38; F10 -5.02 0.47 3.88; C11 -1.17 3.40 3.31; F12 -2.32 4.06 3.56; F13 -0.64 3.01 4.48; F14 -0.31 4.27 2.73; Ir(s) -0.04 1.27 -1.42; Ir(s) 0.51 -1.45 -1.28; Ir(s) 2.36 0.36 -0.63; Ir(s) -2.34 0.76 0.01; Ir(s) -1.73 -1.87 0.03; Ir(s) -2.82 3.46 0.05; Ir(s) -4.74 1.70 -0.64"}, "run_times": ["a search for a fragment's poses with the learned potential PET-MAD (134 atoms): 2,146 s on 16 vCPUs (Intel Xeon).", "relaxations with a learned potential, and not DFT (134 atoms): 44 s on one shared H100.", "rev-vdW-DF2 relaxation of a slab, 5 runs (120 to 134 atoms): 117 to 1,285 s each on 16 vCPUs (AMD EPYC, Intel Xeon).", "rev-vdW-DF2 single point on a slab, with a search for lower electronic states, 3 runs (120 to 134 atoms): 104 to 699 s each on 16 vCPUs (AMD EPYC).", "r²SCAN+rVV10 single point on a slab, with a search for lower electronic states, 2 runs (120 to 134 atoms): 311 to 456 s each on 16 vCPUs (AMD EPYC, Intel Xeon).", "optB88-vdW single point on a slab, with a search for lower electronic states, 2 runs (120 to 134 atoms): 100 to 120 s each on 16 vCPUs (AMD EPYC).", "RPBE single point on a slab, with a search for lower electronic states, 2 runs (120 to 134 atoms): 76 to 94 s each on 16 vCPUs (AMD EPYC).", "rev-vdW-DF2 force constants of an adsorbate by finite differences in the DFT code, 3 runs (134 atoms): 1,104 to 1,542 s each on 16 vCPUs (AMD EPYC)."]}